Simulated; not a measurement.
{"formula": "C10H18N2O5", "space_group": "P2_1", "property": "electric field gradients and quadrupole couplings", "method": {"name": "r²SCAN+rVV10", "program": "dft", "known_error": "In our tests on 74 crystals, 83 quadrupole couplings of various elements lay typically 10% from the measured ones, and within 25% four times in five, though small ones can be far off."}, "notes": ["The gradients are for atoms at rest. Vzz is the tensor's principal value of largest size. A coupling is the size of eQVzz/h, for the isotope's tabulated quadrupole moment Q (Stone, IAEA, INDC(NDS)-0833, 2021). A site's number counts its element's sites in the structure's order.", "Our tests had no ²H, and no ¹⁴N in a molecule. Where water or a CH₃, NH₃ or NH₄ group turns, a measured coupling is an average, and can be far smaller.", "The remaining notes are on the crystal's structure and ground state.", "In a crystal of molecules, the gap in r²SCAN+rVV10 was typically 35 to 45% narrower than by G₀W₀ in our tests."], "caution": "Some of these results are doubtful; see the notes after them.", "structure": {"cell": {"a": 6.298, "b": 5.479, "c": 16.449, "beta": 97.9}, "sites": [["C", "2a", 0.0214, 0, 0.2062], ["C", "2a", 0.0393, 0.2629, 0.7544], ["C", "2a", 0.1408, 0.5747, 0.8674], ["C", "2a", 0.1762, 0.3863, 0.9358], ["C", "2a", 0.2221, 0.2483, 0.5257], ["C", "2a", 0.2576, 0.0596, 0.6671], ["C", "2a", 0.281, 0.4958, 0.0152], ["C", "2a", 0.3666, 0.1026, 0.5902], ["C", "2a", 0.4123, 0.7198, 0.3908], ["C", "2a", 0.4092, 0.9232, 0.7329], ["H", "2a", 0.0343, 0.1496, 0.2504], ["H", "2a", 0.0245, 0.3083, 0.9493], ["H", "2a", 0.0591, 0.1755, 0.516], ["H", "2a", 0.0859, 0.7469, 0.8907], ["H", "2a", 0.1197, 0.9397, 0.6497], ["H", "2a", 0.2132, 0.4387, 0.5449], ["H", "2a", 0.2473, 0.0164, 0.1229], ["H", "2a", 0.2778, 0.7778, 0.1856], ["H", "2a", 0.2597, 0.4412, 0.6963], ["H", "2a", 0.2852, 0.2457, 0.4671], ["H", "2a", 0.2922, 0.6153, 0.8451], ["H", "2a", 0.2734, 0.2323, 0.9203], ["H", "2a", 0.3052, 0.6094, 0.3477], ["H", "2a", 0.3568, 0.0579, 0.2203], ["H", "2a", 0.3392, 0.7376, 0.447], ["H", "2a", 0.4001, 0.4141, 0.1262], ["H", "2a", 0.3881, 0.919, 0.5663], ["H", "2a", 0.4229, 0.9028, 0.3652], ["O", "2a", 0.0399, 0.568, 0.2274], ["O", "2a", 0.3138, 0.7132, 0.0264], ["O", "2a", 0.3267, 0.3309, 0.074], ["O", "2a", 0.4517, 0.705, 0.7165], ["O", "2a", 0.4812, 0.0366, 0.797], ["N", "2a", 0.1769, 0.2818, 0.6993], ["N", "2a", 0.2385, 0.9605, 0.1818]], "relaxed_in": "r²SCAN+rVV10", "starting_structure": "a measured one from the Crystallography Open Database"}, "values": {"sites": {"C1": {"Vzz_1e21_V_per_m2": 3.53, "asymmetry": 0.28}, "C2": {"Vzz_1e21_V_per_m2": 3.5, "asymmetry": 0.34}, "C3": {"Vzz_1e21_V_per_m2": 1.34, "asymmetry": 0.75}, "C4": {"Vzz_1e21_V_per_m2": 0.85, "asymmetry": 0.72}, "C5": {"Vzz_1e21_V_per_m2": 0.47, "asymmetry": 0.23}, "C6": {"Vzz_1e21_V_per_m2": 2.66, "asymmetry": 0.18}, "C7": {"Vzz_1e21_V_per_m2": 3.93, "asymmetry": 0.86}, "C8": {"Vzz_1e21_V_per_m2": 0.85, "asymmetry": 0.78}, "C9": {"Vzz_1e21_V_per_m2": 0.63, "asymmetry": 0.4}, "C10": {"Vzz_1e21_V_per_m2": 3.99, "asymmetry": 0.35}, "H1": {"Vzz_1e21_V_per_m2": 2.61, "asymmetry": 0.09, "isotope": "2H", "quadrupole_coupling_size_MHz": 0.18, "highest_NQR_line_MHz": 0.139}, "H2": {"Vzz_1e21_V_per_m2": 2.63, "asymmetry": 0.06, "isotope": "2H", "quadrupole_coupling_size_MHz": 0.182, "highest_NQR_line_MHz": 0.139}, "H3": {"Vzz_1e21_V_per_m2": 2.81, "asymmetry": 0.03, "isotope": "2H", "quadrupole_coupling_size_MHz": 0.195, "highest_NQR_line_MHz": 0.147}, "H4": {"Vzz_1e21_V_per_m2": 2.71, "asymmetry": 0.02, "isotope": "2H", "quadrupole_coupling_size_MHz": 0.187, "highest_NQR_line_MHz": 0.141}, "H5": {"Vzz_1e21_V_per_m2": 2.66, "asymmetry": 0.06, "isotope": "2H", "quadrupole_coupling_size_MHz": 0.184, "highest_NQR_line_MHz": 0.14}, "H6": {"Vzz_1e21_V_per_m2": 2.8, "asymmetry": 0.03, "isotope": "2H", "quadrupole_coupling_size_MHz": 0.193, "highest_NQR_line_MHz": 0.147}, "H7": {"Vzz_1e21_V_per_m2": 3.04, "asymmetry": 0.07, "isotope": "2H", "quadrupole_coupling_size_MHz": 0.21, "highest_NQR_line_MHz": 0.161}, "H8": {"Vzz_1e21_V_per_m2": 2.84, "asymmetry": 0.04, "isotope": "2H", "quadrupole_coupling_size_MHz": 0.196, "highest_NQR_line_MHz": 0.149}, "H9": {"Vzz_1e21_V_per_m2": 3.03, "asymmetry": 0.22, "isotope": "2H", "quadrupole_coupling_size_MHz": 0.21, "highest_NQR_line_MHz": 0.168}, "H10": {"Vzz_1e21_V_per_m2": 2.79, "asymmetry": 0.02, "isotope": "2H", "quadrupole_coupling_size_MHz": 0.193, "highest_NQR_line_MHz": 0.146}, "H11": {"Vzz_1e21_V_per_m2": 2.77, "asymmetry": 0.04, "isotope": "2H", "quadrupole_coupling_size_MHz": 0.192, "highest_NQR_line_MHz": 0.146}, "H12": {"Vzz_1e21_V_per_m2": 2.69, "asymmetry": 0.05, "isotope": "2H", "quadrupole_coupling_size_MHz": 0.186, "highest_NQR_line_MHz": 0.142}, "H13": {"Vzz_1e21_V_per_m2": 2.73, "asymmetry": 0.03, "isotope": "2H", "quadrupole_coupling_size_MHz": 0.189, "highest_NQR_line_MHz": 0.143}, "H14": {"Vzz_1e21_V_per_m2": 2.01, "asymmetry": 0.04, "isotope": "2H", "quadrupole_coupling_size_MHz": 0.139, "highest_NQR_line_MHz": 0.106}, "H15": {"Vzz_1e21_V_per_m2": 2.84, "asymmetry": 0.02, "isotope": "2H", "quadrupole_coupling_size_MHz": 0.196, "highest_NQR_line_MHz": 0.149}, "H16": {"Vzz_1e21_V_per_m2": 1.97, "asymmetry": 0.2, "isotope": "2H", "quadrupole_coupling_size_MHz": 0.136, "highest_NQR_line_MHz": 0.109}, "H17": {"Vzz_1e21_V_per_m2": 2.71, "asymmetry": 0.01, "isotope": "2H", "quadrupole_coupling_size_MHz": 0.187, "highest_NQR_line_MHz": 0.141}, "H18": {"Vzz_1e21_V_per_m2": 2.71, "asymmetry": 0.03, "isotope": "2H", "quadrupole_coupling_size_MHz": 0.187, "highest_NQR_line_MHz": 0.142}, "O1": {"Vzz_1e21_V_per_m2": -14.1, "asymmetry": 0.28, "isotope": "17O", "quadrupole_coupling_size_MHz": 8.7, "highest_NQR_line_MHz": 2.57}, "O2": {"Vzz_1e21_V_per_m2": -15.0, "asymmetry": 0.07, "isotope": "17O", "quadrupole_coupling_size_MHz": 9.26, "highest_NQR_line_MHz": 2.77}, "O3": {"Vzz_1e21_V_per_m2": 12.3, "asymmetry": 0.31, "isotope": "17O", "quadrupole_coupling_size_MHz": 7.59, "highest_NQR_line_MHz": 2.23}, "O4": {"Vzz_1e21_V_per_m2": -11.8, "asymmetry": 0.67, "isotope": "17O", "quadrupole_coupling_size_MHz": 7.3, "highest_NQR_line_MHz": 2.04}, "O5": {"Vzz_1e21_V_per_m2": -12.4, "asymmetry": 0.56, "isotope": "17O", "quadrupole_coupling_size_MHz": 7.67, "highest_NQR_line_MHz": 2.18}, "N1": {"Vzz_1e21_V_per_m2": -7.48, "asymmetry": 0.29, "Vzz_axis": "at 84° to the line to its nearest atom, an H", "isotope": "14N", "quadrupole_coupling_size_MHz": 3.7, "highest_NQR_line_MHz": 3.04}, "N2": {"Vzz_1e21_V_per_m2": 2.77, "asymmetry": 0.46, "Vzz_axis": "towards a neighbouring C", "isotope": "14N", "quadrupole_coupling_size_MHz": 1.37, "highest_NQR_line_MHz": 1.18}}}, "ground_state": {"method": "r²SCAN+rVV10", "program": "dft", "energy_above_hull_meV_per_atom": 104, "magnetic_order": "none"}, "notes_on_the_results": {"notes": ["By Löwdin's projections, N1's p orbital along the axis of Vzz holds 1.60 electrons, and the two across it 1.24 each on average; N2's p orbital along the axis of Vzz holds 1.26 electrons, and the two across it 1.42 each on average. These counts move charge from anions to cations, so they compare only between sites with like neighbours, and to about 0.03 electron. In our tests such counts followed large changes of a gradient, but not always those of about 10%.", "Where the asymmetry is near 1, Vzz's sign and axis say little.", "The remaining notes are on the crystal's structure and ground state.", "Its volume ends 5% smaller than in the measured structure from which it began. The calculation leaves out thermal and zero-point expansion."]}, "run_times": {"this_property": ["r²SCAN+rVV10 single point with electric field gradients (70 atoms, 80 k-points): 44 s on 16 vCPUs (Intel Xeon).", "r²SCAN+rVV10 single point (70 atoms, 80 k-points): 58 s on 16 vCPUs (Intel Xeon).", "Together these used 27 vCPU-minutes."]}}